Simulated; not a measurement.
{"formula": "Mg3Sb2", "space_group": "P-3m1", "property": "relaxed structure and ground state", "method": {"name": "MS2", "program": "VASP 6.6.1", "in_general": "The crystal is relaxed with density functional theory in VASP, a plane-wave PAW code, using MS2, a meta-GGA functional, with spin. DFT starts from a learned potential's guess (PET-MAD or PET-OMat) where that lies near the starting structure, and from the starting structure too where the guess goes far. A few collinear magnetic orders are tried wherever a moment survives, and the relaxation keeps the starting symmetry unless such an order lowers it. All this is at 0 K, for perfectly ordered crystals, without zero-point energy, spin–orbit coupling, a Hubbard U or long-range dispersion forces. VASP gives the energies, forces and stresses, and our own optimiser moves the atoms and the cell, with the stress corrected for the finite cutoff. In our tests, runs on one structure settled in states up to 0.17 eV per atom apart, and volumes were up to 8% too small."}, "structure": {"cell": {"a": 4.558, "c": 7.211}, "sites": [["Mg", "1a", 0, 0, 0], ["Mg", "2d", "1/3", "2/3", 0.3677], ["Sb", "2d", "1/3", "2/3", 0.775]], "relaxed_in": "MS2", "starting_structure": "a measured one from the Crystallography Open Database", "before_relaxation": {"space_group": "P-3m1", "cell": {"a": 4.573, "c": 7.229}, "sites": [["Mg", "1a", 0, 0, 0], ["Mg", "2d", "1/3", "2/3", 0.37], ["Sb", "2d", "1/3", "2/3", 0.765]]}}, "values": {"volume_Å3_per_atom": 25.94, "density_g_per_cm3": 4.05, "formation_energy_eV_per_atom": -0.368, "band_gap_eV": 0.27, "least_direct_gap_eV": 1.43, "magnetic_order": "none"}, "measured": ["Measured at an unlisted temperature: a = 4.573 Å and c = 7.229 Å (Zeitschrift für Physikalische Chemie, Abteilung B: Chemie der Elementarprozesse, Aufbau der Materie 21, 138, 1933; COD 1539534). Cells that old were often given in kX units, and so may be 0.2% too short. The relaxed volume is 0.9% smaller. In the measured cell, the relaxed fractional coordinates put every atom within 0.08 Å of its measured place."], "notes_on_the_results": {"notes": ["Relaxed Mg₃Sb₂: space group P-3m1, 5 atoms in the primitive cell, 25.94 Å³ per atom, 4.05 g/cm³", "Neighbours: Mg1 has 6 Sb at 3.09 Å [octahedron, angles 85 to 95°]. Mg2 has 4 Sb (3 at 2.83 and 1 at 2.94 Å) and 3 Mg at 3.25 Å. Sb has 7 Mg (3 at 2.83, 1 at 2.94 and 3 at 3.09 Å).", "Formation energy: −0.368 eV per atom, from hcp Mg (space group P6_3/mmc) and rhombohedral Sb (space group R-3m).", "Magnetism: no moments survive from a start with parallel spins.", "Band gap (MS2): 0.27 eV, indirect, from Γ to a point near k = (0.44, 0, 0.33). The least direct gap is 1.43 eV, at M. Here k is in the reciprocal axes of the conventional cell."]}, "run_times": {"this_calculation": ["VASP, MS2 single point, 2 runs (5 atoms): 65 s (48 k-points, spin-polarised, light settings) and 1.9 min (240 k-points) on 4 vCPUs (AMD EPYC).", "The learned potential PET-OMat, finite-difference Hessian to precondition DFT's relaxation, 2 runs (5 atoms): 9 to 13 s each on 4 vCPUs.", "VASP, MS2 relaxation (5 atoms, 100 k-points, 3 steps): 2.2 min on 4 vCPUs (AMD EPYC).", "VASP, MS2 relaxation (5 atoms, 240 k-points, 3 steps): 1.9 min on 16 vCPUs (Intel Xeon).", "VASP, MS2 single point with band energies (5 atoms, 240 k-points, bands at 161 k-points): 5.2 min on 4 vCPUs (AMD EPYC).", "Together these used 73 vCPU-minutes."]}}